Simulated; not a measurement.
{"fragment": "H2", "formula": "H2", "covered_by": "I*, 6 in the cell, or 5.8 a nm²", "face": "Ir(111)", "about": "Part of a network of reactions for the thermal atomic layer deposition of Ir on itself. The slab was cut from the crystal at rev-vdW-DF2's lattice (a = 3.859 Å), and is 11.1 Å thick, with its lowest 67% of atoms held. In rev-vdW-DF2's tests of this slab with Cl, CO and an adatom, a finer k-mesh than the energies' moved an energy of adsorption by up to 0.02 eV (1.0%), a wider cell (where the site was the same) by 0.05 eV (2.3%), and more held layers by 0.06 eV (2.9%), where the percentages are of those energies' mean size.", "method": "Plane-wave PAW DFT in our DFT code. rev-vdW-DF2 made the structures and vibrations, from starts that learned potentials proposed, and r²SCAN+rVV10, optB88-vdW and RPBE are single points on those structures. optB88-vdW is close kin to rev-vdW-DF2, so their agreement shows little. RPBE has no dispersion, so it binds large fragments too weakly, to the slab and to each other. A star marks what is adsorbed. Energies are electronic, with no zero-point energy unless they say so. PET-MAD ran with D3 dispersion. The slab is Ir96, with its lowest 64 atoms held, in a cell of 1.03 nm² by 27.5 Å, with a dipole correction. Its k-mesh is 2×2 shifted for structures and 3×3 shifted for energies, which are extrapolated from a Gaussian smearing of 0.2 eV. Each energy had a search for lower electronic states. rev-vdW-DF2's also tested for a magnet, and the other methods have spin only where it found one. In a bond or a structure the slab's atoms are marked (s) and the layer's (l), and z is from the slab's highest atom under the layer alone. Atoms count as bonded within 1.22 times the sum of their covalent radii plus 0.1 Å, and hollows of different stacking aren't told apart. Wavenumbers are with the slab held still, so by the reduced mass the stretch of a bond to one of its atoms is too low, by up to about half where that atom is much the lighter. The layer is held still too, so the stretch of a heavy atom's bond to one of its light atoms can be several times too low. The layer's copies are spectators, and whatever the equation names is added to them. Every structure has that same count, which stay whole on the slab but are arranged anew, and its energy is taken against the layer alone, as its own search arranged it, which needn't be the lowest way. What is added can squeeze the spectators into the rest of a small cell, which can cost more than on a wide face at this coverage. Only a metal atom that is added, bare or in a complex, may bond to spectators, and not if one of its ligands is their like. Any other bond to one counts as another species, and so as another step. Whether such a layer would form, or last at a process's temperature, isn't tested here.", "the_layer_alone_in_rev-vdW-DF2": {"copies_by_their_bonds": {"I to 3 Ir": 4, "I to 2 Ir": 1, "I to 1 Ir": 1}}, "known_errors": ["Against 9 binding energies of H, O and small molecules on Ru, Rh and Ir, derived from measurements, the mean absolute error was 0.33 eV (29% of the mean size) in rev-vdW-DF2, 0.49 (43%) in r²SCAN+rVV10, 0.33 (29%) in optB88-vdW and 0.29 (25%) in RPBE. In rev-vdW-DF2, all of them were too strong. RPBE's error is mostly that of NH₃ and two alkanes, which it binds too weakly or not at all. In rev-vdW-DF2, 7 differences between them of over 0.2 eV (0.61 on average) were 25% off, and 100% had the right sign. So rev-vdW-DF2 missed our pass mark (0.2 eV and 25%, with differences under 50% off and 85% right in sign). Trends between faces are barely tested. No measured case had a halogen, a precursor or a large ligand, or was on Mo or a compound.", "That check is of clean faces. Among spectators only two values were checked, water's binding among O on Ru and CO's barrier to burning among O on Rh (with 0.44 of a layer, against the measured 0.5), and the mean absolute error was 0.18 eV (20% of the mean size) in rev-vdW-DF2, 0.33 (37%) in r²SCAN+rVV10, 0.18 (21%) in optB88-vdW and 0.27 (30%) in RPBE. These are too few for a pass.", "A lower arrangement may exist. A fragment that is no step's reactant has seldom had such a start.", "Of 161 random states and tops on covered faces, a search twice as long from another seed found one lower by over 0.1 eV for 29 (18%), by 1.12 eV at most, and only a higher one for 25. It found one for 1 of the 2 that had none.", "In 14 random cases with no spin in the narrower cells, VASP's r²SCAN+rVV10 gave the saddles' heights over their two ends within 0.008 eV of this program's on average (1.0% of their mean size), and 0.04 eV at worst."], "search": "The learned potential PET-MAD relaxed 56 starts, and then 56 changes to the lowest. The starts brought the free molecule down onto the layer or into a hole in it, or took its poses from the clean face, so a lower form may lie behind a barrier. Some were set aside, as it left the surface (1 start); it broke up (1 start). Another learned potential relaxed the lowest again. DFT relaxed 6 of the proposed structures.", "reaction": "H2(g) → H2*", "its_energy_eV": {"covered": {"rev-vdW-DF2": -0.1, "r²SCAN+rVV10": -0.11, "optB88-vdW": -0.13, "RPBE": 0.04, "range": "0.17 eV, of values near zero (0.03 eV without RPBE)", "signs": "differ, but only by RPBE's"}, "clean": {"rev-vdW-DF2": -0.05, "r²SCAN+rVV10": -0.06, "optB88-vdW": -0.06, "RPBE": 0.02}}, "entrance": "PET-MAD pressed the molecule through the layer onto the slab and lifted it off in several ways, and DFT relaxed only the highest point of the lowest one or two, with the height of its centre held and springs that keep its bonds from stretching far, which can raise it. A point whose layer then moved by over 0.8 Å is passed over, so the easiest way in may be lower. It lay 4.2 Å from the slab, and at -0.07 eV against the free molecule in rev-vdW-DF2. So no clear barrier over the gas was seen, but the potential may hide one further in.", "in_rev-vdW-DF2": {"bonded": "it lies clear of the slab", "bonded_on_the_clean_face": "no bond to the slab", "bonds_to_the_slab_Å": "none, and the nearest contact is 3.13 Å", "own_bonds_Å": {"H1–H2": 0.76}, "bader_charge_e": -0.02, "bader_charges_e": {"H1": 0.0, "H2": -0.02}, "work_function_eV": {"the_layer_alone": 4.55, "with_it": 4.54}, "wavenumbers_cm-1": "106 125 151 201 236 4212", "to_the_nearest_spectators_Å": ["H1–I(l) 3.74", "H1–I(l) 3.79", "H1–I(l) 3.95"], "structure_Å": "H1 0.00 0.00 2.95; H2 -0.01 -0.05 3.71; I(l) -0.10 -3.65 2.12; I(l) 1.24 3.48 2.11; I(l) -2.89 2.58 2.16"}, "doubts": ["Some of these results are doubtful; see the notes after them."], "notes_on_the_results": {"doubts": ["In rev-vdW-DF2 2 of 6 starts of H2* didn't stay as they were. The lowest of those became 2 H*, 0.51 eV below the given state, which may be short-lived."]}, "run_times": ["a search for a fragment's layers with the learned potential PET-MAD (106 atoms): 1,643 s on 16 vCPUs (AMD EPYC).", "anneals by molecular dynamics, and relaxations with a learned potential, and not DFT (102 atoms): 94 s on one shared H100.", "relaxations with a learned potential, and not DFT, 2 runs (102 to 104 atoms): 1 to 3 s each on one shared H100.", "rev-vdW-DF2 relaxation of a slab in our DFT code, 10 runs (102 to 104 atoms): 122 to 405 s each on 16 vCPUs (AMD EPYC, Intel Xeon).", "rev-vdW-DF2 single point on a slab in our DFT code, with a search for lower electronic states, 6 runs (102 to 104 atoms): 68 to 899 s each on 16 vCPUs (AMD EPYC, Intel Xeon).", "a search for a fragment's poses with the learned potential PET-MAD (98 atoms): 132 s on 16 vCPUs (AMD EPYC).", "a search for a fragment's poses among spectators with the learned potential PET-MAD (104 atoms): 800 s on 16 vCPUs (AMD EPYC).", "r²SCAN+rVV10 single point on a slab in our DFT code, with a search for lower electronic states, 4 runs (102 to 104 atoms): 257 to 486 s each on 16 vCPUs (AMD EPYC, Intel Xeon).", "optB88-vdW single point on a slab in our DFT code, with a search for lower electronic states, 4 runs (102 to 104 atoms): 89 to 164 s each on 16 vCPUs (AMD EPYC).", "RPBE single point on a slab in our DFT code, with a search for lower electronic states, 4 runs (102 to 104 atoms): 54 to 233 s each on 16 vCPUs (AMD EPYC, Intel Xeon).", "rev-vdW-DF2 force constants of an adsorbate by finite differences in our DFT code (104 atoms): 287 s on 16 vCPUs (AMD EPYC).", "rev-vdW-DF2 relaxation with a molecule's height held in our DFT code, with the learned potential PET-MAD choosing the steps, 2 runs (104 atoms): 199 to 298 s each on 16 vCPUs (AMD EPYC, Intel Xeon)."]}